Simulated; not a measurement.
{"formula": "Ca2InS4", "space_group": "P-1", "property": "refractive index and optical absorption", "method": {"name": "r²SCAN by independent particles, moved to HSE06's gap, without excitons, local fields, phonons or spin–orbit coupling", "program": "dft", "known_error": "In our tests on 54 crystals with direct gaps over 1.2 eV, it missed the refractive index measured below the gap by 3% on average, while Abbe numbers were about a quarter too high, and absorption near the edge was often only half the measured."}, "notes": ["The onsets share the error of HSE06's gap. In our tests on 150 semiconductors to which it gave 1 to 4 eV, HSE06 missed the measured gap by 0.3 eV on average, and was up to about 1 eV too narrow in ionic ones.", "The remaining notes are on the crystal's structure and ground state.", "The gap in r²SCAN is typically 20 to 30% too narrow, by our tests."], "values": {"refractive_index_at_long_wavelengths": 2.29, "electronic_permittivity": 5.25, "refractive_index_at_589_nm": 2.42, "refractive_index_at_589_nm_by_polarisation": {"at 27° from b": 2.4, "at 13° from a": 2.43, "at 23° from c": 2.44}, "birefringence_at_long_wavelengths": 0.042, "birefringence_at_589_nm": 0.044, "abbe_number": null, "onset_of_direct_absorption_at_1_per_μm_eV": 2.83, "onset_above_band_gap_eV": 0.13, "onset_of_direct_absorption_at_10_per_μm_eV": 3.19, "direct_absorption_at_589_nm_per_μm": 0, "efficiency_of_an_ideal_solar_cell_0.5_μm_thick_by_direct_absorption_percent": 6.5}, "structure": {"cell": {"a": 5.785, "b": 9.055, "c": 12.75, "alpha": 82.27, "beta": 89.87, "gamma": 90.12}, "sites": [["Ca", "2i", 0.2436, 0.092, 0.3792], ["Ca", "2i", 0.2495, 0.629, 0.5572], ["Ca", "2i", 0.2508, 0.3805, 0.9526], ["Ca", "2i", 0.2501, 0.8169, 0.8251], ["In", "2i", 0.2059, 0.8609, 0.1486], ["In", "2i", 0.3099, 0.1932, 0.6563], ["S", "2i", 0.0629, 0.5564, 0.7621], ["S", "2i", 0.2458, 0.3478, 0.4885], ["S", "2i", 0.2421, 0.1328, 0.8468], ["S", "2i", 0.253, 0.1307, 0.149], ["S", "2i", 0.2548, 0.7884, 0.3431], ["S", "2i", 0.2522, 0.673, 0.0277], ["S", "2i", 0.2543, 0.9326, 0.6019], ["S", "2i", 0.4286, 0.5513, 0.7616]], "relaxed_in": "r²SCAN", "starting_structure": "a guess, made by putting other elements into another crystal's structure, and relaxing or resizing it with learned potentials"}, "ground_state": {"method": "r²SCAN", "program": "dft", "energy_above_hull_meV_per_atom": 69, "magnetic_order": "none"}, "notes_on_the_results": {"notes": ["Every transition is moved up by 0.55 eV, which makes the least direct gap 2.72 eV, as in HSE06. That is also its band gap, to within 0.02 eV.", "The transition across r²SCAN's least direct gap, at Γ, is weak: its Kane energy 2|p|²/m is 0.06 eV, as a mean over polarisations. The first transition at that point whose mean Kane energy is 1 eV or more lies 0.79 eV higher.", "Some polarisation reaches 1 per μm at 2.79 eV, and at 3.02 eV all of them do, a spread of 0.23 eV. The first polarisation lies at 13° from a and the last at 19° from c, 88° apart.", "Up to 10 eV, the mean ε₂, smoothed by 0.1 eV, has peaks of 1.6 at 3.3 eV and 9.7 at 6.6 eV.", "The mean index rises by 0.1268 from 656 to 486 nm, for an Abbe number of 11.2, which doesn't count, since the crystal absorbs at or near those wavelengths.", "Sunlight (AM1.5G) offers 3.9 mA/cm² above the band gap of 2.71 eV, of which a film 500 nm thick on a mirror, with no reflection at its front, absorbs 3.0. With only the radiative loss of a perfect absorber with that gap, a film's efficiency would be 6.5%."]}, "run_times": {"this_property": ["HSE06 single point with band energies (28 atoms, 18 k-points, bands at 7 k-points): 35 s on 32 vCPUs (AMD EPYC).", "r²SCAN single point with independent-particle optics (28 atoms, 24 k-points, 12-point k-mesh for the optics, 276 bands, k·p interpolation between the k-points): 51 s on 16 vCPUs (AMD EPYC).", "r²SCAN single point with independent-particle optics (28 atoms, 24 k-points, 1 k-point for the optics, 88 empty bands): 18 s on 16 vCPUs (AMD EPYC).", "Together these used 37 vCPU-minutes."]}}